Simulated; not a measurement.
{"formula": "BaScBi2", "space_group": "C2/m", "property": "relaxed structure and formation energy", "method": {"name": "r²SCAN+rVV10", "program": "our DFT code"}, "notes": ["A learned potential took the relaxation's first steps, and DFT finished it. No distortion of lower symmetry was looked for, except any that an order of spins or orbitals brings, so the crystal may be unstable against one.", "The values with spin–orbit coupling rest on a further run, with no atom moved. All the others leave it out. In our tests on six compounds, our DFT code and VASP differed by 0.01 eV per atom on average in the coupling's effect on the formation energy.", "The hull is built from a list of measured and predicted phases of these elements, in the same method. Most of those were relaxed by a learned potential and then loosely by DFT, which in a few left the potential's cell as it was.", "In our tests the cohesive energies of 22 transition metals missed by 0.4 eV per atom on average, and a compound carries its elements' errors in proportion.", "Without spin–orbit coupling, which lowers free atoms of Tl, Pb, Bi and Po, the cohesive energy is too high.", "The states at the Fermi level are averaged over about 0.1 eV.", "A label such as Bi1 counts that element's sites, in the structure's order.", "The formation energy is relative to bcc Ba, hcp Sc (ferromagnetic in r²SCAN+rVV10, unlike the real metal; the moments lower that metal by about 40 meV per Sc atom) and rhombohedral Bi.", "Our list of phases has no other structure of this formula, so none was compared."], "values": {"formation_energy_eV_per_atom": -0.894, "energy_above_hull_meV_per_atom": 91, "cohesive_energy_eV_per_atom": 3.78, "band_gap_eV": 0.0, "states_at_fermi_level_per_eV_per_atom": 0.28, "unenhanced_sommerfeld_coefficient_mJ_per_K2_per_mol_of_atoms": 0.65, "density_g_per_cm3": 6.98, "volume_Å3_per_atom": 35.69, "magnetic_order": "none", "formation_energy_with_spin_orbit_eV_per_atom": -0.882, "band_gap_with_spin_orbit_eV": 0.0, "states_at_fermi_level_with_spin_orbit_per_eV_per_atom": 0.3, "dimensions_of_bonding": 3, "is_polar": false, "nearest_neighbours_Å": {"Sc–Bi": 2.93, "Ba–Bi": 3.44}, "neighbours": {"Ba": "8 Bi at 3.44 to 4.10 Å, 3 Sc (1 at 3.98 and 2 at 4.03 Å) and 1 Ba at 4.15 Å", "Sc": "5 Bi at 2.93 to 3.07 Å and 3 Ba (1 at 3.98 and 2 at 4.03 Å)", "Bi1": "3 Sc (2 at 2.93 and 1 at 3.00 Å), 4 Ba (1 at 3.44, 2 at 3.63 and 1 at 4.10 Å) and 2 Bi at 3.95 Å", "Bi2": "2 Sc at 2.98 and 3.07 Å, 2 Bi at 3.36 and 3.38 Å and 4 Ba (2 at 3.70 and 2 at 3.72 Å)"}, "lowest_mixture_of_other_formulas": [{"formula": "ScBi", "space_group": "P6_3/mmc", "share_of_atoms": 0.5, "formation_energy_eV_per_atom": -0.864, "structure_is_from": "our own calculations"}, {"formula": "Ba11Bi10", "space_group": "Immm", "share_of_atoms": 0.404, "formation_energy_eV_per_atom": -1.142, "structure_is_by_analogy": true}, {"formula": "Ba2Bi3", "space_group": "Immm", "share_of_atoms": 0.096, "formation_energy_eV_per_atom": -0.952, "structure_is_from": "the Materials Project"}], "energy_above_that_mixture_meV_per_atom": 91}, "structure": {"cell": {"a": 16.99, "b": 5.126, "c": 6.736, "beta": 103.26}, "sites": [["Ba", "4i", 0.1253, 0, 0.0885], ["Sc", "4i", 0.3481, 0, 0.4399], ["Bi", "4i", 0.2272, 0, 0.7029], ["Bi", "4i", 0.4959, 0, 0.2484]], "relaxed_in": "r²SCAN+rVV10", "before_relaxation": {"source": "a calculated one from the Alexandria database", "space_group": "C2/m", "cell": {"a": 17.233, "b": 5.25, "c": 6.7, "beta": 103.51}, "sites": [["Ba", "4i", 0.1243, 0, 0.0907], ["Sc", "4i", 0.3454, 0, 0.4361], ["Bi", "4i", 0.2269, 0, 0.7025], ["Bi", "4i", 0.4965, 0, 0.2523]]}}, "notes_on_the_results": {"notes": ["No moments survive from a start with parallel spins.", "Its electrons could fill whole bands, but these overlap the next by at least 0.93 eV."], "on_the_method": {"known_error": "On compounds with a large volume per atom in our tests, it missed measured formation enthalpies by 0.06 eV per atom and volumes by 1.7% on average. Its competing phases and elements may have used any of our builds. Put on one zero, their energies agreed within 0.13 meV per atom in nine of ten, but about one magnetic run in fifty ended in another state."}}, "run_times": {"relaxation_and_ground_state": ["The learned potential PET-MAD, first guess at the structure, which DFT may not use (8 atoms): 10 s on 4 vCPUs (AMD EPYC).", "Our DFT code, r²SCAN+rVV10 single point, 2 runs (8 atoms): 13 s (36 k-points, spin-polarised) and 13 s (144 k-points, light settings) on 4 vCPUs (AMD EPYC).", "Our DFT code, r²SCAN+rVV10 single point (8 atoms, 144 k-points, spin-polarised, light settings): 9 s on 16 vCPUs (AMD EPYC).", "Our DFT code, r²SCAN+rVV10 relaxation, 2 runs (8 atoms, 7 steps): 16 s (144 k-points) and 34 s (360 k-points) on 16 vCPUs (AMD EPYC).", "Our DFT code, r²SCAN+rVV10 single point with band energies (8 atoms, 196 k-points, bands at 233 k-points): 14 s on 16 vCPUs (AMD EPYC).", "Our DFT code, r²SCAN+rVV10 single point with density of states (8 atoms, 72 k-points, 576-point k-mesh for the density of states): 8 s on 16 vCPUs (AMD EPYC).", "Our DFT code, r²SCAN+rVV10+SOC single point with density of states (8 atoms, 72 k-points, 576-point k-mesh for the density of states): 34 s on 16 vCPUs (AMD EPYC).", "Together these used 33 vCPU-minutes."]}}